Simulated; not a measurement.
{"formula": "Sr6UO8", "space_group": "Fm-3m", "property": "band gap", "method": {"name": "HSE06, without phonons or spin–orbit coupling", "program": "dft", "known_error": "We have no test on such magnets, and in our tests on four magnetic dioxides of actinides HSE06 missed the measured gap by 0.3 eV on average."}, "notes": ["Spin–orbit coupling, which is left out, splits a partly filled f shell, and may change this gap markedly.", "The remaining notes are on the crystal's structure and ground state.", "The ground state's moments on uranium are the spins alone, without the orbital moments that spin–orbit coupling brings. The real moments on uranium, and their order, may be quite different, or they may vanish.", "r²SCAN+U can choose the wrong magnetic order, or give one to a crystal that really has none."], "caution": "Some of these results are doubtful; see the notes after them.", "values": {"band_gap_eV": 1.92, "gap_type": "direct", "valence_top_at": "Γ", "conduction_bottom_at": "Γ", "least_direct_gap_eV": 1.92, "band_gap_with_spin_orbit_eV": null, "sizes_of_the_largest_moments_within_atomic_spheres_μB": {"U": 1.64}}, "structure": {"cell": {"a": 10.291}, "sites": [["Sr", "24d", 0, 0.25, 0.25], ["U", "4a", 0, 0, 0], ["O", "8c", 0.25, 0.25, 0.25], ["O", "24e", 0.2199, 0, 0]], "relaxed_in": "r²SCAN+U (U = 1 eV on uranium)", "starting_structure": "a calculated one from the Alexandria database"}, "ground_state": {"method": "r²SCAN+U", "program": "dft", "energy_above_hull_meV_per_atom": 42, "band_gap_eV": 1.17, "band_gap_with_spin_orbit_eV": 1.01, "magnetic_order": "ferromagnetic", "kind_of_order_is_decided_in_this_method": false}, "notes_on_the_results": {"notes": ["Both edges belong to the majority spin.", "HSE06's state is the lower of two that were found with the d or f orbitals filled differently, by 22 meV per atom.", "HSE06 with spin–orbit coupling isn't set up here for magnets. The change that the coupling makes in r²SCAN+U would leave a gap of 1.76 eV, but what it does to this partly filled shell there needn't hold in HSE06.", "The remaining notes are on the crystal's structure and ground state.", "The magnetic order is undecided, since the lowest states are too close to rank with confidence. The spins lie 7.3 Å or more apart and hardly couple, so they would be paramagnetic at all but the lowest temperatures.", "The gap depends on the order: in r²SCAN+U and on the same k-points, another state, with opposed spins and no net moment, has a gap that is 0.08 eV wider.", "An order of the f orbitals strains the crystal by up to 0.3%, which is averaged out in the structure that is given."]}, "run_times": {"this_property": ["HSE06 single point with band energies, 2 runs (15 atoms, 3×3×3 k-mesh, bands at 3 k-points, spin-polarised): 2.1 to 5.7 min each on 16 vCPUs (AMD EPYC).", "PBEsol+U single point, 2 runs (15 atoms, 2×2×2 k-mesh, spin-polarised): 11 to 15 s each on 4 vCPUs (Intel Xeon).", "PBEsol+U search for the lowest filling of the orbitals (15 atoms, 2×2×2 k-mesh, spin-polarised, light settings): 1.9 min on 4 vCPUs (Intel Xeon).", "HSE06 single point with band energies, with its SCF unconverged (15 atoms, 3×3×3 k-mesh, bands at 3 k-points, spin-polarised): 65 s on 16 vCPUs (AMD EPYC).", "Together these used 2.5 vCPU-hours."]}}